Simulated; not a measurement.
{"formula": "Na2Cu2NpS4", "space_group": "C2/m", "property": "magnetic ground state among collinear orders", "method": {"name": "r²SCAN", "program": "dft", "known_error": "On compounds of Ce, Yb and the actinides in our tests, it told rightly whether a magnet has a net moment or is an antiferromagnet in 29 of 41, and gave moments to 30 of 43 that have no magnetic order."}, "notes": ["The moments are spins alone, and a site's is that within a sphere whose radius is about 0.4 of its atom's shortest bond.", "A label such as S1 counts that element's sites, in the structure's order.", "A partly filled 5f shell has several states in r²SCAN, and a calculation can end in one that is up to 0.1 eV per atom above the lowest, with another gap and another ranking of the magnetic orders.", "The moments on neptunium are the spins alone, without the orbital moment, which opposes the spin and is usually as large or larger. The real moments on neptunium, and their order, may be quite different, or they may vanish.", "r²SCAN puts the filled 5f levels of neptunium too high and the empty ones too low, so the real gap may be much wider than r²SCAN's."], "caution": "Some of these results are doubtful; see the notes after them.", "structure": {"cell": {"a": 14.06, "b": 3.861, "c": 7.256, "beta": 114.23}, "sites": [["Na", "4i", 0.1352, 0, 0.565], ["Cu", "4i", 0.3172, 0, 0.0122], ["Np", "2a", 0, 0, 0], ["S", "4i", 0.2099, 0, 0.1952], ["S", "4i", 0.487, 0, 0.2518]], "relaxed_in": "r²SCAN", "starting_structure": "a calculated one from the Open Quantum Materials Database"}, "values": {"magnetic_order": "ferromagnetic", "kind_of_order_is_decided_in_this_method": false, "net_moment_μB_per_formula_unit": 3.0, "magnetisation_T": 0.19, "site_moments_μB": {"Cu": -0.04, "Np": 2.98, "S1": -0.04, "S2": -0.04}, "list_of_orders": [{"order": "parallel spins", "energy_meV_per_magnetic_atom": 0}, {"order": "spins opposed in none of the Np–Np pairs at 3.86 Å, all at 7.26 Å and none at 7.29 Å", "energy_meV_per_magnetic_atom": 0.0}, {"order": "spins opposed in none of the Np–Np pairs at 3.86 Å, all at 7.26 Å and all at 7.29 Å", "energy_meV_per_magnetic_atom": 0.8}, {"order": "spins opposed in all of the Np–Np pairs at 3.86 Å, all at 7.26 Å and half at 7.29 Å", "energy_meV_per_magnetic_atom": 2.0}]}, "ground_state": {"method": "r²SCAN", "program": "dft", "energy_above_hull_meV_per_atom": 0}, "notes_on_the_results": {"notes": ["By their coarse meshes of k-points, the list's energies can be several meV off.", "The magnetic order is undecided, since the lowest states are too close to rank with confidence. One of them has opposed spins and no net moment, and the values are for another.", "No state is clearly lower than this one, of those found from eight collinear starts. The list's distances and energies, per Np, are from rougher runs with fewer k-points, on the structure relaxed from parallel spins. With the full k-points, and relaxed only where that promised a gain, the best other state lies 0.1 meV per Np lower. That is so slight that parallel spins are shown by convention. The gap depends on the order: in r²SCAN and on the same k-points, another state, with opposed spins and no net moment, has a gap that is 0.08 eV wider. In the rougher runs, an opposed order at +2.0 meV per Np has a gap in r²SCAN that is 0.24 eV wider than parallel spins'. The list leaves out further states, from +2.6 up.", "Its bands and formation energy have no values with spin–orbit coupling, since the further runs for that didn't find the crystal's gap again, even without the coupling.", "The sizes of their spin moments in μB with the coupling, and in brackets without it, are: Np 2.81 (2.98), net 2.87 (3.00) per formula unit."]}}